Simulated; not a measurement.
{"material": "amorphous W₇₆P₂₄", "nominal_atomic_percent": {"P": 24.0, "W": 76.0}, "how_its_cells_were_made": "The learned potential PET-MAD-S 1.6 cooled 6 melts of about 100 atoms (starting temperature 2900 to 3300 K) at 32 to 37 K/ps, with its pressure corrected to DFT's, to 45% of their starting temperature, and then to 300 K in a few ps. VASP, in r²SCAN at one k-point, without spin, then relaxed each glass's atoms and volume at 0 K. So fast a quench leaves more disorder than a real glass has, and the composition may really crystallise or unmix.", "cell": "Number 1 of 6. One cell's values scatter about the glass's.", "atoms_in_the_cell": {"P": 24, "W": 76}, "structure": {"method": "A learned potential's quench, relaxed in r²SCAN by VASP.", "cubic_cell_side_angstrom": 11.543, "positions_angstrom": {"P": [[0.53, 2.06, 0.49], [7.83, 5.73, 9.97], [9.35, 4.21, 6.05], [9.79, 0.04, 1.86], [8.73, 7.75, 6.0], [11.07, 1.93, 3.59], [8.16, 7.75, 2.72], [5.64, 9.05, 5.77], [4.65, 0.42, 7.17], [4.19, 7.1, 0.0], [2.35, 3.59, 4.53], [2.91, 10.21, 2.65], [0.91, 4.65, 6.88], [2.79, 6.82, 8.13], [4.97, 4.51, 2.23], [5.23, 3.32, 6.47], [2.05, 4.01, 10.43], [11.53, 10.32, 9.1], [8.82, 1.47, 8.42], [6.5, 2.51, 10.45], [0.03, 6.65, 0.89], [2.02, 9.1, 6.32], [11.11, 6.61, 4.42], [6.59, 10.38, 1.27]], "W": [[4.44, 6.91, 2.41], [3.29, 4.63, 7.11], [10.22, 5.16, 2.52], [8.68, 3.31, 3.82], [1.63, 6.71, 5.86], [0.69, 11.15, 6.01], [3.77, 7.78, 4.76], [10.89, 8.74, 5.64], [5.95, 7.22, 9.64], [10.98, 8.64, 11.06], [1.98, 8.11, 1.09], [5.37, 0.8, 0.54], [4.24, 9.66, 0.8], [3.97, 0.02, 10.05], [6.02, 5.27, 0.12], [8.93, 4.06, 8.45], [1.67, 1.65, 9.88], [2.51, 0.68, 0.95], [9.73, 2.38, 1.54], [8.04, 0.93, 11.41], [1.48, 2.32, 6.78], [1.43, 6.52, 10.36], [1.71, 0.57, 3.7], [1.68, 6.35, 3.09], [6.04, 4.11, 8.64], [7.77, 6.42, 7.65], [0.42, 10.35, 1.79], [6.99, 4.78, 5.72], [5.12, 6.88, 7.09], [3.8, 2.29, 8.34], [2.88, 5.08, 0.95], [4.32, 5.1, 4.7], [10.28, 1.83, 5.87], [3.62, 2.63, 2.6], [10.57, 8.18, 2.62], [10.53, 11.05, 4.09], [1.75, 10.15, 10.75], [6.31, 10.05, 10.33], [6.56, 7.89, 0.86], [10.97, 0.07, 11.28], [1.31, 9.09, 3.93], [9.05, 6.58, 0.66], [3.65, 10.5, 5.23], [8.28, 9.58, 4.48], [11.4, 4.42, 0.14], [6.41, 11.54, 5.4], [7.36, 9.3, 7.62], [8.31, 8.18, 10.12], [8.87, 9.65, 0.8], [7.24, 5.31, 2.85], [4.72, 0.28, 3.02], [6.67, 7.12, 4.64], [0.89, 8.22, 8.29], [7.71, 2.26, 6.49], [0.11, 4.04, 8.97], [3.91, 5.35, 9.65], [1.05, 3.38, 2.4], [6.61, 0.5, 8.54], [10.35, 6.3, 9.61], [5.73, 9.35, 3.34], [10.11, 2.38, 10.22], [3.55, 8.52, 9.73], [6.1, 2.52, 4.29], [3.67, 1.63, 5.35], [7.56, 0.29, 2.85], [9.89, 8.7, 8.11], [10.6, 6.17, 6.96], [11.22, 0.95, 8.21], [6.66, 2.78, 1.68], [2.33, 11.09, 8.09], [8.95, 11.17, 6.58], [4.19, 2.94, 11.08], [4.84, 9.73, 7.93], [9.04, 10.78, 9.55], [8.43, 4.01, 11.46], [11.49, 4.15, 4.77]]}}, "density": {"method": "The volume that VASP's r²SCAN gave after the learned potential's quench.", "known_error": "Against 31 measured amorphous metals it was 3% high on average, and its root-mean-square error in a change was 9%.", "g_per_cm3": 15.9}, "resistivity": {"method": "Calculated by the Kubo–Greenwood formula, in r²SCAN without spin, by our plane-wave PAW DFT code, at 500 eV on a shifted 3×3×3 mesh. The formula's delta function is broadened to a half-width of 0.1 eV at 1/e of its height. The conductivity is averaged over the axes. The structure is VASP's relaxed one, with no thermal motion, so the temperature enters only by the Fermi function. Spin–orbit coupling, localisation beyond the cell, and a real sample's impurities, voids and surfaces are left out.", "known_error": "It narrowly missed our bar on 93 measured amorphous metals with under 40% of Mn, Fe and Co. It was about 10% low on average, and the root-mean-square error of the logarithm was 26% (32% among films), against 53% for one constant. By a split made afterwards, the 71 that are based on transition metals give 21% against 28%, with 83% of clearly different pairs in the right order, where our bar is 85%. All ten that measure over 300 µΩ cm came out at 0.4 to 0.7 of that. Only one of the 93 held nitrogen, and none was a boride or phosphide of an early transition metal.", "cautions": ["Some of these results are doubtful; see the notes after them."], "at_300_k_microohm_cm": 170.0, "at_other_broadenings_microohm_cm": {"0.05 eV": 178.0, "0.2 eV": 163.0, "0.4 eV": 155.0}, "notes_on_the_results": {"cautions": ["In this cell, the program found no broadening at which the conductivity is level at 300 K.", "Among the checked alloys that were calculated at 100 to 200 µΩ cm, one constant did as well as this method (22%), so a small difference from another such alloy may not be real."]}}, "density_of_states": {"method": "Our sums over the same levels, in r²SCAN without spin, by our plane-wave PAW DFT code, each broadened by exp(−x²/s²) with s = 0.15 eV, and counting both spins.", "known_error": "It wasn't checked against measurements. A measured Sommerfeld coefficient is larger than the bare one, by the electrons' coupling to vibrations and spins.", "at_the_fermi_level_per_ev_and_atom": 0.54}, "run_times": ["r²SCAN ground state and Kubo–Greenwood sums in our DFT code (100 atoms): 229 s on 16 vCPUs (AMD EPYC)."]}